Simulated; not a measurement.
{"formula": "AgCr2S4", "space_group": "P2/m", "property": "magnetocrystalline anisotropy and orbital moments", "method": {"name": "r²SCAN with spin–orbit coupling, in the projected form, by second variation, summed by tetrahedra, without the spins' canting", "program": "dft", "known_error": "On 20 ferromagnetic metals in our tests, given their measured structures and orders, it had the measured easy direction for 16 and the anisotropy constant within a factor of two for 10, but another order can reverse its sign. r²SCAN has no unique form for spins that can tilt. On 60 random magnets with small cells, in the DFT code but with smearing, older PAW data and coarser k-meshes, the spin–orbit part in its multicollinear form, which we trust less, differed from the projected form's by a median of 21%, and had the other sign for 6."}, "notes": ["These values belong to the calculated collinear order, which may well not be the real one, and another order would have others.", "The anisotropy field is 2K/M, the magnetic hardness is √(K/μ₀M²), and the bound on the energy product is for a coercivity as large as that field.", "The anisotropy is for 0 K, and includes the dipolar energy. We haven't tested the orbital moments against measurements.", "An element's sites are numbered as they come in the structure.", "The remaining notes are on the crystal's structure and ground state.", "Without a U, r²SCAN can turn an insulating sulfide or selenide with moments into a metal, as r²SCAN did GaV₄S₈ in our tests, though most such metals had no gap in HSE06 either.", "r²SCAN can give a metal moments that are too large, or that the real one lacks, and can choose the wrong order."], "caution": "The crystal's structure or ground state is in some doubt; see the notes after the results.", "values": {"anisotropy_constant_MJ_per_m3": 0.085, "anisotropy_energy_meV_per_magnetic_atom": 0.034, "easy_axis": "b", "hard_axis": "[102]", "direction_is_clear_of_the_k_point_error": true, "anisotropy_field_T": 0.46, "magnetic_hardness_parameter": 0.71, "bound_on_the_energy_product_kJ_per_m3": 42, "spin_magnetisation_T": 0.46, "orbital_moments_μB": {"spins along b": {"Ag": 0.014, "Cr1": -0.021, "Cr2": -0.02, "S2": 0.002}, "spins along [1 0 −0.39]": {"Ag": 0.011, "Cr1": -0.02, "Cr2": -0.019, "S2": 0.003}}}, "structure": {"cell": {"a": 5.944, "b": 3.475, "c": 6.305, "beta": 93.87}, "sites": [["Ag", "1a", 0, 0, 0], ["Cr", "1c", 0, 0, 0.5], ["Cr", "1h", 0.5, 0.5, 0.5], ["S", "2m", 0.323, 0, 0.2915], ["S", "2n", 0.1811, 0.5, 0.7144]], "relaxed_in": "r²SCAN", "starting_structure": "a calculated one from the Materials Project"}, "ground_state": {"method": "r²SCAN", "program": "dft", "energy_above_hull_meV_per_atom": 60, "magnetic_order": "ferromagnetic"}, "notes_on_the_results": {"notes": ["Spin–orbit coupling is added to the collinear state by second variation. In r²SCAN the spin moments within atomic spheres are Ag −0.07, Cr1 2.68, Cr2 2.65, S1 −0.15, S2 −0.16 μB.", "The easiest direction is b. Spins along [1 0 −0.39] cost 0.0344 meV per magnetic atom more, and along [102], the hardest, 0.0527. The barrier between the first two is K = 0.085 MJ/m³, to within about 0.022 from the k-points and how they are summed.", "In meV per magnetic atom, the energy along [1 0 −0.39] less that along b is made of +0.0254 from spin–orbit coupling in second variation with smearing, +0.0029 from removing the smearing and +0.0061 from the dipolar fields between the atoms (without a sample's shape). Half the change in each element's spin–orbit energy is Ag +0.0153, Cr +0.0013, S +0.0083. That splits what two elements cause together equally between them, and would add up to the first part if second order were exact.", "Orbital moments are means over a site's atoms, projected on orthogonalised (Löwdin) atomic orbitals, in second variation, and positive where parallel to the atom's spin.", "The dipolar part is summed over the spin density of the run without spin–orbit coupling. It leaves out each atom's field on itself, taking an atom to be all the points that lie nearest to it. With touching spheres as the atoms, it would be +0.0058 meV per magnetic atom, in place of +0.0061.", "In its projected form, r²SCAN sees the spin density only along the direction that is being tested, so a tilt of the spins away from that direction has no exchange field. Symmetry lets the spins cant when they lie along some of these directions. The projected form leaves out the energy of that canting, which can exceed the whole anisotropy, and reverse its sign.", "The finest k-mesh has 2,560 points. The directions' energies are summed on it by tetrahedra, which have no smearing but converge more slowly with the k-mesh. The density, the spin and orbital moments and the elements' shares have a Gaussian smearing of 0.1 eV. The PAW data and the cutoff, of 528 eV, are the defaults of the DFT code.", "The remaining notes are on the crystal's structure and ground state.", "Another structure of this formula, one from the Materials Project in space group Fd-3m, lies 55 meV per atom below the crystal."]}, "run_times": {"this_property": ["r²SCAN single point (7 atoms, 320 k-points, spin-polarised): 28 s on 4 vCPUs (Intel Xeon).", "NumPy and SciPy, dipolar sum over the spin density: 5 s on 4 vCPUs (Intel Xeon).", "r²SCAN single point with force-theorem magnetic anisotropy, continued from the converged state (7 atoms, 320 k-points, 2,560-point k-mesh for the non-self-consistent bands, spin-polarised): 4.0 min on 4 vCPUs (Intel Xeon).", "Together these used 18 vCPU-minutes."]}}